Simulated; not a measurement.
{"formula": "InTeSe", "space_group": "P2_1/c", "property": "band gap", "method": {"name": "HSE06, without phonons or spin–orbit coupling, but for the values that name the coupling", "program": "dft", "known_error": "In our tests on 150 semiconductors to which it gave 1 to 4 eV, HSE06 missed the measured gap by 0.3 eV on average, and was up to about 1 eV too narrow in ionic ones."}, "notes": ["HSE06's band edges were sought on its k-mesh, at points where the ground state's bands lie at or near their edges, and where its own levels pointed to a narrower gap. So a place that symmetry doesn't fix is usually taken from those bands, and is only rough.", "The change that spin–orbit coupling makes to the gap is from HSE06 made self-consistent with it.", "Coordinates of k are in the reciprocal axes of the conventional cell."], "values": {"band_gap_eV": 1.35, "gap_type": "indirect", "valence_top_at": "near k = (0.5, 0.48, −0.04)", "conduction_bottom_at": "near k = (0, 0.19, 0)", "least_direct_gap_eV": 1.52, "least_direct_gap_at": "near k = (0, 0.19, 0)", "band_gap_with_spin_orbit_eV": 1.33, "least_direct_gap_with_spin_orbit_eV": 1.45}, "structure": {"cell": {"a": 8.142, "b": 6.38, "c": 7.414, "beta": 107.22}, "sites": [["In", "4e", 0.1875, 0.159, 0.3659], ["Te", "4e", 0.357, 0.0284, 0.7305], ["Se", "4e", 0.0991, 0.6417, 0.6013]], "relaxed_in": "r²SCAN+rVV10", "starting_structure": "a calculated one from the Alexandria database"}, "ground_state": {"method": "r²SCAN+rVV10", "program": "dft", "energy_above_hull_meV_per_atom": 105, "band_gap_eV": 1.03, "band_gap_with_spin_orbit_eV": 1.02, "magnetic_order": "none"}, "run_times": {"this_property": ["HSE06 single point with band energies, 2 runs (12 atoms): 21 s (18 k-points, bands at 3 k-points) and 47 s (48 k-points, bands at 10 k-points) on 16 vCPUs.", "HSE06+SOC single point with band energies (12 atoms, 18 k-points, bands at 3 k-points): 3.2 min on 32 vCPUs (Intel Xeon).", "Together these used 2.0 vCPU-hours."]}}